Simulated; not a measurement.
{"formula": "AgBi3", "space_group": "Imm2", "property": "orbital make-up of the electronic states", "method": {"name": "r²SCAN+rVV10, with Löwdin's projections of the states", "program": "our DFT code", "known_error": "In our tests on 61 crystals, our DFT code and VASP agreed within 0.05 eV on a centre and 1 point on a share nine times in ten, but another choice of orbitals often changes a share by 10 to 60% of itself, and typically moves a centre by 0.1 eV, or by 0.3 for an early metal's d and 0.7 for a metal's p."}, "notes": ["Our DFT code projects the states on free atoms' orbitals, made orthogonal by Löwdin's method, and our own script averages over energy, so counts and shares are approximate.", "A shell's centre is the mean energy of the middle 80% of its filled states, over all its element's atoms, and its marks are the means around their 10% and 90% points. Its count includes its share of the bonds, so a formally empty shell has one too.", "Energies are from the Fermi level, and states are counted down to −12 eV, or −17 for Bi 6s and Bi 6p. A shell may have gaps between its marks, so its centre is a mean and needn't be a level. Weight in a distant band can pull a mark far out, and the centre too.", "Densities of states are of both spins, and are converged to about 5%, except beside narrow peaks and in dips. Those at the Fermi level are averaged over about 0.1 eV, so beside a steep edge they take in its tail.", "The rest of the states lies in shells that aren't named, such as most elements' outer s, or in no orbital, as between the atoms. Most metals' empty p shells aren't projected on, so their neighbours' counts and shares take in part of that weight.", "These states are calculated without spin–orbit coupling, which would split Bi 6p."], "values": {"filled_shells": {"Ag 4d": {"electrons_per_atom": 9.8, "centre_eV": -5.16, "lower_mark_eV": -5.6, "upper_mark_eV": -4.2}, "Bi 6s": {"electrons_per_atom": 1.9, "centre_eV": -10.92, "lower_mark_eV": -12.7, "upper_mark_eV": -5.8}, "Bi 6p": {"electrons_per_atom": 3.2, "centre_eV": -2.82, "lower_mark_eV": -6.9, "upper_mark_eV": -0.6}}, "states_at_the_fermi_level_per_eV_per_atom": 0.43, "mean_states_per_eV_per_atom_in_ranges_from_the_fermi_level": {"−1.5 to 0 eV": 0.51, "−0.3 to 0 eV": 0.43, "0 to 0.3 eV": 0.46, "0 to 1.5 eV": 0.46}, "shares_at_the_fermi_level_percent": {"Bi 6p": 83, "Bi 6s": 5, "Ag 4d": 3, "the rest": 8}, "states_at_the_fermi_level_per_eV_per_atom_of_its_element": {"Ag 4d": 0.054, "Bi 6s": 0.031, "Bi 6p": 0.48}}, "structure": {"cell": {"a": 3.358, "b": 12.575, "c": 5.449}, "sites": [["Ag", "2a", 0, 0, 0], ["Bi", "2b", 0, 0.5, 0.0337], ["Bi", "4d", 0, 0.3113, 0.6383]], "relaxed_in": "r²SCAN+rVV10", "starting_structure": "a calculated one from the Alexandria database"}, "ground_state": {"method": "r²SCAN+rVV10", "program": "our DFT code", "energy_above_hull_meV_per_atom": 164, "magnetic_order": "none"}, "notes_on_the_results": {"notes": ["Within 1.5 eV of the Fermi level the density of states, per eV and atom and averaged over about 0.1 eV, is highest (0.65) at −1.35 eV. Within 1.5 eV of the Fermi level it is lowest (0.38) at −0.85 eV.", "The remaining notes are on the crystal's structure and ground state.", "Spin–orbit coupling takes the ground state's density of states at the Fermi level from 0.43 to 0.52 per eV per atom."]}, "run_times": {"this_property": ["Our DFT code, r²SCAN+rVV10 single point with density of states (4 atoms, 11×11×11 k-mesh, 20×20×20 k-mesh for the density of states): 46 s on 16 vCPUs (AMD EPYC)."]}}